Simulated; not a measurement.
{"formula": "NbMn4Al", "space_group": "F-43m", "property": "relaxed structure and formation energy", "method": {"name": "r²SCAN", "program": "dft", "known_error": "On magnetic metals in our tests, it missed measured formation enthalpies by 0.08 eV per atom and volumes by 2% on average. Its competing phases and elements may have used any of our builds. Put on one zero, their energies agreed within 0.13 meV per atom in nine of ten, but about one magnetic run in fifty ended in another state."}, "notes": ["A learned potential took the relaxation's first steps, and DFT finished it. No distortion of lower symmetry was looked for, except any that an order of spins or orbitals brings, so the crystal may be unstable against one.", "The hull is built from a list of measured and predicted phases of these elements, in the same method. Most of those were relaxed by a learned potential and then loosely by DFT, which in a few left the potential's cell as it was.", "In our tests the cohesive energies of 22 transition metals missed by 0.4 eV per atom on average, and a compound carries its elements' errors in proportion.", "The states at the Fermi level are averaged over about 0.1 eV.", "The formation energy is relative to bcc Nb, antiferromagnetic δ-Mn (lower in r²SCAN than its usual form) and fcc Al.", "Our list of phases has no other structure of this formula, so none was compared.", "r²SCAN can give a metal moments that are too large, or that the real one lacks, and can choose the wrong order."], "caution": "Some of these results are doubtful; see the notes after them.", "values": {"formation_energy_eV_per_atom": -0.071, "energy_above_hull_meV_per_atom": 86, "cohesive_energy_eV_per_atom": 3.89, "band_gap_eV": 0.0, "states_at_fermi_level_per_eV_per_atom": 0.81, "unenhanced_sommerfeld_coefficient_mJ_per_K2_per_mol_of_atoms": 1.91, "density_g_per_cm3": 6.99, "volume_Å3_per_atom": 13.44, "magnetic_order": "antiferromagnetic", "kind_of_order_is_decided_in_this_method": true, "net_moment_μB_per_formula_unit": 0.0, "dimensions_of_bonding": 3, "is_polar": false, "nearest_neighbours_Å": {"Mn–Mn": 2.4, "Mn–Al": 2.84, "Nb–Mn": 2.85}, "neighbours": {"Nb": "12 Mn at 2.85 Å and 4 Al at 2.97 Å", "Mn": "6 Mn (3 at 2.40 and 3 at 2.45 Å), 3 Al at 2.84 Å and 3 Nb at 2.85 Å [icosahedron]", "Al": "12 Mn at 2.84 Å and 4 Nb at 2.97 Å"}, "lowest_mixture_of_other_formulas": [{"formula": "Nb2Mn3Al", "space_group": "P6_3/mmc", "share_of_atoms": 0.5, "formation_energy_eV_per_atom": -0.19, "structure_is_from": "Alexandria"}, {"formula": "Mn3Al", "space_group": "I4/mmm", "share_of_atoms": 0.333, "formation_energy_eV_per_atom": -0.186, "structure_is_from": "our own calculations"}, {"formula": "Mn", "share_of_atoms": 0.167}], "energy_above_that_mixture_meV_per_atom": 86}, "structure": {"cell": {"a": 6.858}, "sites": [["Nb", "4a", 0, 0, 0], ["Mn", "16e", 0.6236, 0.6236, 0.6236], ["Al", "4c", 0.25, 0.25, 0.25]], "relaxed_in": "r²SCAN", "before_relaxation": {"source": "a calculated one from the Alexandria database", "space_group": "F-43m", "cell": {"a": 6.741}, "sites": [["Nb", "4a", 0, 0, 0], ["Mn", "16e", 0.6241, 0.6241, 0.6241], ["Al", "4c", 0.25, 0.25, 0.25]]}}, "notes_on_the_results": {"notes": ["The relaxed crystal is itself among the listed phases, one from Alexandria.", "In its magnetic order, a distortion strains the crystal by up to 0.6% and shifts atoms by up to 0.04 Å, which is averaged out in the structure that is given."]}, "run_times": {"relaxation_and_ground_state": ["The learned potential PET-OMat, first guess at the structure, which DFT may not use (6 atoms): 10 s on 4 vCPUs (AMD EPYC).", "r²SCAN single point, 4 runs (6 atoms, spin-polarised): from 12 s (5×5×5 k-mesh) to 51 s (7×7×7 k-mesh, light settings) on 4 vCPUs (AMD EPYC), summing to 2.3 min.", "r²SCAN relaxation (6 atoms, 8×8×8 k-mesh, spin-polarised, 5 steps): 13 s on 4 vCPUs (AMD EPYC).", "r²SCAN relaxation, 3 runs (spin-polarised, 7 steps): from 14 s (6 atoms, 8×8×8 k-mesh) to 21 s (12 atoms, 256 k-points) on 16 vCPUs (AMD EPYC), summing to 49 s.", "r²SCAN single point, 21 runs: from 5 s (6 atoms, 432 k-points, light settings) to 24 s (12 atoms, 216 k-points, spin-polarised, light settings) on 4 vCPUs (AMD EPYC), summing to 4.6 min.", "r²SCAN single point, 3 runs (12 atoms, spin-polarised): from 10 s (216 k-points, light settings) to 14 s (490 k-points) on 16 vCPUs (AMD EPYC), summing to 34 s.", "r²SCAN single point with band energies (12 atoms, 490 k-points, bands at 149 k-points, spin-polarised): 36 s on 16 vCPUs (AMD EPYC).", "Together these used 61 vCPU-minutes."]}}